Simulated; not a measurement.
{"step": "H2O* → OH* + H*", "face": "CoSi₂(111)", "about": "Part of a network of reactions for the thermal atomic layer deposition of CoSi2 on itself. The slab was cut from the crystal at rev-vdW-DF2's lattice (a = 5.349 Å), and is 10.7 Å thick, with its lowest 50% of atoms held and Si outermost. In rev-vdW-DF2 it had the lowest surface energy of 18 endings of 9 low-index faces that aren't polar, each in its smallest cell, at chemical potentials midway between those of the film's equilibria with its two neighbouring solids. In rev-vdW-DF2's tests of this slab with Cl, CO and an adatom, a finer k-mesh than the energies' moved an energy of adsorption by up to 0.02 eV (1.6%), a wider cell (where the site was the same) by 0.01 eV (1.2%), and more held layers by 0.09 eV (7.5%), where the percentages are of those energies' mean size.", "method": "Plane-wave PAW DFT in our DFT code. rev-vdW-DF2 made the structures and vibrations, from starts that learned potentials proposed, and r²SCAN+rVV10, optB88-vdW and RPBE are single points on those structures. optB88-vdW is close kin to rev-vdW-DF2, so their agreement shows little, and RPBE has no dispersion, so it binds large fragments too weakly. A star marks what is adsorbed. Each fragment is alone in its cell on a clean face, where a film that grows is crowded and rough. Energies are electronic, with no zero-point energy unless they say so. The slab is Co36Si72, with its lowest 54 atoms held, in a cell of 1.12 nm² by 25 Å, with a dipole correction. Its k-mesh is 2×2 shifted for structures and 3×3 shifted for energies, which are extrapolated from a Gaussian smearing of 0.2 eV. Each energy had a search for lower electronic states. rev-vdW-DF2's also tested for a magnet, and the other methods have spin only where it found one. Wavenumbers are with the slab held still, so by the reduced mass the stretch of a bond to one of its atoms is too low, by up to about half where that atom is much the lighter. Reactants and products are each at their lowest found, and apart, from runs that aren't among those timed here. Free molecules and solids were relaxed in rev-vdW-DF2 too, in cells and meshes of their own, and each method has one cutoff for them and the slab. Atoms count as bonded within 1.22 times the sum of their covalent radii plus 0.1 Å, and hollows of different stacking aren't told apart.", "search": "The learned potential PET-MAD began 18 scans and 40 guesses with the bonds half made, and refined the lowest, which it also tried at 24 other places. Another learned potential climbed from 32 copies of the lowest tops. DFT tried 1 of the lowest paths, and a lower one may exist. Moves between sites and conformers are taken to be faster than the step. One calculator jumped between all these structures, which is the likely cause of any warning on its trajectory's energy.", "known_errors": ["Against 15 barriers of small molecules on Ru, Rh, Ir and NiAl, derived from measurements (three are those of functionals that match molecular beams, one of them RPBE), the mean absolute error was 0.41 eV (46% of the mean size) in rev-vdW-DF2, 0.50 (55%) in r²SCAN+rVV10, 0.35 (39%) in optB88-vdW and 0.16 (18%) in RPBE. On average rev-vdW-DF2 put the 7 from the gas 0.56 eV (77%) too low, the 5 splittings on the surface 0.29 eV (31%) too low and the 3 recombinations 0.28 eV (22%) too high. In rev-vdW-DF2, 29 differences between them of over 0.2 eV (0.87 on average) were 58% off, and 86% had the right sign. So rev-vdW-DF2 missed our pass mark (0.2 eV and 25%, with differences under 50% off and 85% right in sign). RPBE met it. Trends between faces are barely tested. No measured case had a halogen, a precursor or a large ligand, or was on Mo or a silicide.", "A random 162 steps were searched again on PET-MAD alone, about three times as hard and from another seed. In rev-vdW-DF2 its top was over 0.1 eV lower (about 14% of a typical barrier) in 24, and that much higher in 11. Only 10 of the lower ones were converged saddles that lead to the products, and those were at most 0.5 eV lower.", "As a test of the program alone, VASP made r²SCAN+rVV10 single points on the same structures for 1099 steps of smaller fragments without spin. Its barriers differed from our DFT code's by a mean 0.004 eV (0.6% of their mean size), and by at most 0.03."], "outcome": "The top is a saddle that was converged on DFT's forces, with a negative curvature along its mode. DFT relaxations from its two sides gave the structures before and after it. Those could stop at 0.05 eV/Å, so either may be a shelf and no true minimum.", "top_above_the_reactants_eV": {"rev-vdW-DF2": 0.38, "r²SCAN+rVV10": 0.38, "optB88-vdW": 0.4, "RPBE": 0.47, "range": "0.09 eV, 22% of their mean size (0.02 eV without RPBE)"}, "top_above_the_free_molecule_eV": {"rev-vdW-DF2": 0.03, "r²SCAN+rVV10": -0.08, "optB88-vdW": 0.08, "RPBE": 0.45, "range": "0.53 eV, 331% of their mean size (0.16 eV without RPBE)", "signs": "differ"}, "reaction_energy_eV": {"rev-vdW-DF2": -0.71, "r²SCAN+rVV10": -0.87, "optB88-vdW": -0.75, "RPBE": -0.63, "range": "0.24 eV, 32% of their mean size (0.16 eV without RPBE)", "signs": "agree"}, "rates": {"about": "By transition-state theory, at kT/h over the highest in free energy of the top and the two sides, with no tunnelling, diffusion or count of equivalent paths. Where two fragments meet, a constant is per site, and is to be multiplied by both coverages. The adsorbate's atoms vibrate harmonically on a rigid slab, with imaginary modes and those under 50 cm⁻¹ raised to that, which understates the entropy of what is loosely bound.", "°C": [200, 300, 400], "forward": {"rev-vdW-DF2_zero_point_change_to_the_top_eV": -0.18, "rev-vdW-DF2_prefactor_over_the_top_at_300_°C_per_s": "1.3e+12", "log10_rate_constant_per_s": {"rev-vdW-DF2": [10.0, 10.4, 10.6], "r²SCAN+rVV10": [10.0, 10.4, 10.6], "optB88-vdW": [9.7, 10.1, 10.4], "RPBE": [8.9, 9.5, 9.9], "range": [1.1, 0.9, 0.7], "range_without_RPBE": [0.3, 0.3, 0.2]}}, "backward": {"rev-vdW-DF2_zero_point_change_to_the_top_eV": -0.05, "rev-vdW-DF2_prefactor_over_the_top_at_300_°C_per_s": "3.7e+12", "log10_rate_constant_per_s": {"rev-vdW-DF2": [1.5, 3.5, 4.9], "r²SCAN+rVV10": [-0.2, 2.1, 3.7], "optB88-vdW": [0.8, 2.9, 4.4], "RPBE": [1.4, 3.3, 4.7], "range": [1.7, 1.4, 1.2], "range_without_RPBE": [1.7, 1.4, 1.2]}}, "from_the_gas": {"about": "Of an ideal gas that is trapped at every collision, and then either leaves or takes this step, on 15 sites a nm².", "collisions_per_site_and_s_at_10_Pa": [19000.0, 17000.0, 16000.0], "log10_chance_per_collision": {"rev-vdW-DF2": [-2.1, -2.1, -2.1], "r²SCAN+rVV10": [-0.9, -1.1, -1.3], "optB88-vdW": [-2.6, -2.6, -2.5], "RPBE": [-6.5, -5.8, -5.3], "range": [5.6, 4.7, 4.0], "range_without_RPBE": [1.7, 1.5, 1.2]}}}, "in_rev-vdW-DF2": {"apart": {"H2O*": "O to 1 Si", "H*": "H to 1 Co and 1 Si", "OH*": "O to 1 Si"}, "along_the_path": {"before": {"eV_against_the_top_on_the_structures_mesh": -0.38, "parting_O1–H2_Å": 0.98, "bonded": "O to 1 Si"}, "top": {"eV_against_the_top_on_the_structures_mesh": 0.0, "parting_O1–H2_Å": 1.28, "bonded": "O to 1 Si; H to 1 Co"}, "after": {"eV_against_the_top_on_the_structures_mesh": -1.14, "parting_O1–H2_Å": 2.76, "bonded": "O to 1 Si; H to 1 Co and 1 Si"}}, "at_the_top": {"bonds_to_the_slab_Å": {"O1–Si(s)": [1.84], "H2–Co(s)": [1.84]}, "own_bonds_Å": {"O1–H3": 0.98}, "bader_charge_e": -0.4, "bader_charges_e": {"O1": -1.23, "H2": 0.27, "H3": 0.57}, "work_function_eV": {"clean": 5.15, "with_it": 4.84}, "d_band_centre_of_the_bonded_atoms_when_clean_eV": -1.26, "largest_move_of_a_slab_atom_Å": 0.04, "wavenumbers_cm-1": "1228i 85 207 309 460 724 925 1137 3557", "structure_Å": "O1 0.00 0.00 1.73; H2 0.05 -1.11 1.09; H3 0.87 0.15 2.17; Si(s) -0.02 0.63 0.01; Co(s) -0.01 -1.62 -0.68"}}, "notes": ["No barrier was sought between the gas and its adsorbed state."], "run_times": ["a search for a fragment's poses with the learned potential PET-MAD (111 atoms): 383 s on 16 vCPUs (AMD EPYC).", "a search for a step's saddles with the learned potential PET-MAD (111 atoms): 2,927 s on 16 vCPUs (AMD EPYC).", "rev-vdW-DF2 search for a saddle and its ends in our DFT code, with the learned potential PET-MAD choosing the steps (111 atoms): 491 s on 16 vCPUs (AMD EPYC).", "rev-vdW-DF2 relaxation of a slab in our DFT code (108 atoms): 32 s on 16 vCPUs (AMD EPYC).", "rev-vdW-DF2 single point on a slab in our DFT code, with a search for lower electronic states, 3 runs (108 to 111 atoms): 21 to 496 s each on 16 vCPUs (AMD EPYC).", "r²SCAN+rVV10 single point on a slab in our DFT code, with a search for lower electronic states, 2 runs (108 to 111 atoms): 135 to 181 s each on 16 vCPUs (AMD EPYC).", "optB88-vdW single point on a slab in our DFT code, with a search for lower electronic states, 2 runs (108 to 111 atoms): 38 to 73 s each on 16 vCPUs (AMD EPYC).", "RPBE single point on a slab in our DFT code, with a search for lower electronic states, 2 runs (108 to 111 atoms): 31 to 62 s each on 16 vCPUs (AMD EPYC).", "searches for saddles and their ends with a learned potential, and not DFT (111 atoms): 12 s on one shared H100.", "rev-vdW-DF2 force constants of an adsorbate by finite differences in our DFT code (111 atoms): 292 s on 16 vCPUs (AMD EPYC)."]}